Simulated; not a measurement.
{"formula": "Ba2MnTiS6", "space_group": "R-3m", "property": "effective masses", "method": {"name": "r²SCAN without spin–orbit coupling or phonons, as the bare bands' conductivity masses, averaged over each edge's carriers at 300 K", "program": "The DFT code and BoltzTraP2 26.3.1", "known_error": "Our tests don't cover masses that fail their checks, or that are from a gap under 0.1 eV."}, "notes": ["The remaining notes are on the crystal's structure and ground state.", "r²SCAN can choose the wrong magnetic order, or give one to a crystal that really has none."], "caution": "Some of these results are doubtful; see the notes after them.", "values": {"electron_mass_mₑ": null, "hole_mass_mₑ": null}, "structure": {"cell": {"a": 6.772, "c": 33.907}, "sites": [["Ba", "6c", 0, 0, 0.1223], ["Ba", "6c", 0, 0, 0.2955], ["Mn", "3a", 0, 0, 0], ["Mn", "3b", 0, 0, 0.5], ["Ti", "6c", 0, 0, 0.4142], ["S", "18h", 0.1602, 0.8398, 0.4586], ["S", "18h", 0.1633, 0.8367, 0.0406]], "relaxed_in": "r²SCAN", "starting_structure": "a calculated one from the Alexandria database"}, "ground_state": {"method": "r²SCAN", "program": "dft", "energy_above_hull_meV_per_atom": 55, "magnetic_order": "antiferromagnetic"}, "notes_on_the_results": {"notes": ["Carrier masses, by BoltzTraP2 on the DFT code's bands in r²SCAN without spin–orbit coupling, whose gap is 0.06 eV. They are averaged over the carriers in all of a band edge's valleys at 300 K, with one relaxation time, and over magnetic domains. The figures in these notes are only a guide, and aren't given as values.", "Electrons: 1.65 mₑ in the ab plane and 1.10 along c, with a harmonic mean of 1.42. Their density-of-states mass, with all bands and valleys, is 2.26 mₑ. At the edge's own wavevector, the next band of its spin lies 0.13 eV higher. Among the states within 0.1 eV of the edge, that vertical distance falls to about 0.01 eV.", "Holes: 0.55 mₑ in the ab plane and 1.12 along c, with a harmonic mean of 0.67. Their density-of-states mass, with all bands and valleys, is 0.68 mₑ. At the edge's own wavevector, the next band of its spin lies 0.39 eV lower. Among the states within 0.1 eV of the edge, that vertical distance falls to about 0.19 eV.", "The magnetic cell is twice as large as the crystal's primitive cell. That folds the bands, so the next band can be the same one, brought from another wavevector.", "With a gap under 0.1 eV the masses are unsure, since a slight error in the levels could close it, or change a light mass greatly.", "The remaining notes are on the crystal's structure and ground state.", "Calculated moments can open a gap as narrow as this crystal's in one that is really a metal, as r²SCAN's do in TaSe₂, though a real gap may also be wider."]}, "run_times": {"this_property": ["r²SCAN single point with band energies, 9 runs (40 atoms, 128 k-points, spin-polarised): from 69 s (bands at 1 k-point) to 5.3 min (bands at 160 k-points) on 16 vCPUs (AMD EPYC), summing to 30 min.", "BoltzTraP2, band interpolation and Boltzmann transport (40 atoms, 20 bands, 492 irreducible k-points): 10 s on 4 vCPUs (AMD EPYC).", "Together these used 8.0 vCPU-hours."]}}